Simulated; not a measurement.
{"formula": "C5H6O3", "space_group": "P2_12_12_1", "property": "relaxed structure and formation energy", "method": {"name": "r²SCAN+rVV10", "program": "dft", "known_error": "On molecular and organic crystals with hydrogen in our tests, none with a Hubbard U, it put 14 formation energies 0.1 eV per atom below their measured enthalpies, and made volumes 5% too small, on average. Its competing phases and elements may have used any of our builds. Put on one zero, their energies agreed within 0.13 meV per atom in nine of ten, but about one magnetic run in fifty ended in another state."}, "notes": ["The hull is built from a list of measured and predicted phases of these elements, in the same method. Most of those were relaxed by a learned potential and then loosely by DFT, which in a few left the potential's cell as it was.", "The formation energy leaves out zero-point energy, which matters with so much hydrogen.", "The cohesive energy is relative to free atoms, and not to free molecules.", "An organic compound can lie far above the hull and still keep, since its bonds change only over high barriers.", "The groups are judged by their atoms' distances, and leave out bonds to metals.", "A label such as C1 counts that element's sites, in the structure's order.", "The formation energy is relative to graphite, H₂ molecules and O₂ molecules.", "In a crystal of molecules, the gap in r²SCAN+rVV10 was typically 35 to 45% narrower than by G₀W₀ in our tests."], "caution": "Some of these results are doubtful; see the notes after them.", "structure": {"cell": {"a": 5.07, "b": 6.885, "c": 13.796}, "sites": [["C", "4a", 0.1207, 0.051, 0.0122], ["C", "4a", 0.0681, 0.1181, 0.6245], ["C", "4a", 0.0963, 0.9483, 0.6939], ["C", "4a", 0.1525, 0.1611, 0.1813], ["C", "4a", 0.1203, 0.0499, 0.5216], ["H", "4a", 0.0627, 0.3428, 0.8179], ["H", "4a", -0.0308, 0.9463, 0.4981], ["H", "4a", 0.0865, 0.9922, 0.7698], ["H", "4a", 0.1299, 0.6777, 0.8691], ["H", "4a", 0.1187, 0.1669, 0.4682], ["H", "4a", 0.2056, 0.2334, 0.6442], ["O", "4a", 0.0169, 0.1385, 0.0938], ["O", "4a", 0.0097, 0.5639, 0.5605], ["O", "4a", 0.0524, 0.269, 0.2387]], "relaxed_in": "r²SCAN+rVV10", "before_relaxation": {"source": "a measured one from the Crystallography Open Database", "space_group": "P2_12_12_1", "cell": {"a": 5.41, "b": 7.52, "c": 13.18}, "sites": [["C", "4a", 0.0835, 0.0529, 0.0171], ["C", "4a", 0.0849, 0.0952, 0.6166], ["C", "4a", 0.103, 0.9479, 0.6937], ["C", "4a", 0.1538, 0.1438, 0.1938], ["C", "4a", 0.1689, 0.031, 0.5141], ["H", "4a", 0.0269, 0.3602, 0.8201], ["H", "4a", 0.0488, 0.9448, 0.488], ["H", "4a", 0.0727, 0.9974, 0.7613], ["H", "4a", 0.0865, 0.6366, 0.8878], ["H", "4a", 0.173, 0.1319, 0.4671], ["H", "4a", 0.1879, 0.1956, 0.6381], ["O", "4a", 0.0092, 0.1331, 0.1065], ["O", "4a", 0.0599, 0.562, 0.5519], ["O", "4a", 0.0715, 0.2309, 0.261]]}}, "values": {"formation_energy_eV_per_atom": -0.5, "energy_above_hull_meV_per_atom": 186, "cohesive_energy_eV_per_atom": 4.86, "band_gap_eV": 4.85, "gap_is_direct": false, "least_direct_gap_eV": 4.92, "density_g_per_cm3": 1.57, "volume_Å3_per_atom": 8.6, "magnetic_order": "none", "covalent_groups_of_non_metals_per_formula_unit": {"C5H6O3": 1}, "dimensions_of_bonding": 0, "is_polar": false, "nearest_neighbours_Å": {"C–H": 1.09, "C–O": 1.2}, "neighbours": {"C1 and C4": "2 O (1 at 1.20 and 1 at 1.38 to 1.40 Å) and 1 C at 1.49 Å", "C2, C3 and C5": "2 H at 1.09 to 1.10 Å (106 to 107° apart) and 2 C at 1.49 to 1.52 Å (C–C–C 110 to 113°)", "H1, H2, H3, H4, H5 and H6": "1 C at 1.09 to 1.10 Å", "O1": "2 C at 1.38 and 1.40 Å (124° apart)", "O2 and O3": "1 C at 1.20 Å"}, "lowest_mixture_of_other_formulas": [{"formula": "H2O", "space_group": "R-3", "share_of_atoms": 0.643, "formation_energy_eV_per_atom": -1.067, "structure_is_from": "the Materials Project"}, {"formula": "C", "share_of_atoms": 0.357}], "energy_above_that_mixture_meV_per_atom": 186}, "measured": ["Measured at 240 K: a = 5.410 Å, b = 7.520 Å and c = 13.180 Å (Stefanowicz et al., Acta Crystallographica E, 2007; COD 2214563). The relaxed volume is 10.2% smaller. In the measured cell, the relaxed fractional coordinates put the farthest atom 0.46 Å from its measured place.", "Measured: volume 9.58 Å³/atom (240 K, diffraction)."], "notes_on_the_results": {"notes": ["DFT reaches this structure both by itself and after a learned potential has taken the relaxation's first steps. No distortion of lower symmetry was looked for, except any that an order of spins or orbitals brings, so the crystal may be unstable against one.", "The crystal's relaxation moved far from the starting structure.", "Its volume ends 10% smaller and its cell's b ends 8% shorter than in the measured structure from which it began. The calculation leaves out thermal and zero-point expansion.", "The strongest bonds, judged by their lengths, form separate C₅H₆O₃ groups, and the shortest contact between those is H–H at 2.15 Å. Between atoms other than H it is C–O at 3.05 Å.", "Learned potentials relaxed some other structures of this formula and put them higher, and DFT didn't calculate them, so one may still be lower.", "No moments survive from a start with parallel spins.", "The band gap is indirect, from Γ to a point near k = (0.38, 0, 0). The least direct gap lies at Γ. Here k is in the reciprocal axes of the conventional cell."]}, "run_times": {"relaxation_and_ground_state": ["The learned potential PET-MAD, first guess at the structure, which DFT may not use (56 atoms): 18 s on 4 vCPUs (Intel Xeon).", "r²SCAN+rVV10 single point, 2 runs (56 atoms, 24 k-points, spin-polarised): 22 to 26 s each on 16 vCPUs (Intel Xeon).", "r²SCAN+rVV10 relaxation, 5 runs (56 atoms): from 15 s (24 k-points, 2 steps) to 57 s (24 k-points, 16 steps) on 16 vCPUs (Intel Xeon), summing to 2.5 min.", "r²SCAN+rVV10 single point with band energies, 2 runs (56 atoms, 24 k-points): 17 s (bands at 15 k-points) and 43 s (bands at 69 k-points) on 16 vCPUs (Intel Xeon).", "Together these used 69 vCPU-minutes."]}}